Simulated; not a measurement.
{"formula": "RbCuAl(PO4)2", "space_group": "P2_1/c", "property": "relaxed structure and formation energy", "method": {"name": "r²SCAN", "program": "dft", "known_error": "On oxides and halides in our tests, it missed measured formation enthalpies by 0.07 eV per atom and volumes by 1% on average. Its competing phases and elements may have used any of our builds. Put on one zero, their energies agreed within 0.13 meV per atom in nine of ten, but about one magnetic run in fifty ended in another state."}, "notes": ["A learned potential took the relaxation's first steps, and DFT finished it. No distortion of lower symmetry was looked for, except any that an order of spins or orbitals brings, so the crystal may be unstable against one.", "The hull is built from a list of measured and predicted phases of these elements, in the same method. Most of those were relaxed by a learned potential and then loosely by DFT, which in a few left the potential's cell as it was.", "In our tests the cohesive energies of 22 transition metals missed by 0.4 eV per atom on average, and a compound carries its elements' errors in proportion.", "A label such as P1 counts that element's sites, in the structure's order.", "Our list of phases has no other structure of this formula, so none was compared.", "r²SCAN can choose the wrong magnetic order, or give one to a crystal that really has none."], "caution": "Some of these results are doubtful; see the notes after them.", "structure": {"cell": {"a": 5.06, "b": 14.078, "c": 9.398, "beta": 100.01}, "sites": [["Rb", "4e", 0.2129, 0.173, 0.2855], ["Cu", "4e", 0.2391, 0.0414, 0.9502], ["Al", "4e", 0.249, 0.6299, 0.8896], ["P", "4e", 0.2745, 0.6717, 0.55], ["P", "4e", 0.276, 0.0122, 0.6637], ["O", "4e", 0.0033, 0.0487, 0.6946], ["O", "4e", 0.0956, 0.5855, 0.4856], ["O", "4e", 0.1613, 0.7419, 0.9594], ["O", "4e", 0.2335, 0.5783, 0.0746], ["O", "4e", 0.2502, 0.6881, 0.7078], ["O", "4e", 0.407, 0.092, 0.5881], ["O", "4e", 0.4321, 0.159, 0.9685], ["O", "4e", 0.4483, 0.5103, 0.3117]], "relaxed_in": "r²SCAN", "before_relaxation": {"source": "a calculated one from the Materials Project", "space_group": "P2_1/c", "cell": {"a": 5.129, "b": 14.217, "c": 9.464, "beta": 100.21}, "sites": [["Rb", "4e", 0.2135, 0.174, 0.287], ["Cu", "4e", 0.2395, 0.0422, 0.9504], ["Al", "4e", 0.2457, 0.6297, 0.8889], ["P", "4e", 0.2731, 0.6719, 0.5495], ["P", "4e", 0.2791, 0.0125, 0.6645], ["O", "4e", 0.011, 0.051, 0.6962], ["O", "4e", 0.0951, 0.586, 0.4845], ["O", "4e", 0.1583, 0.7416, 0.959], ["O", "4e", 0.2302, 0.5779, 0.0752], ["O", "4e", 0.2509, 0.6885, 0.7077], ["O", "4e", 0.413, 0.0905, 0.5877], ["O", "4e", 0.4352, 0.1602, 0.9701], ["O", "4e", 0.4513, 0.5104, 0.3128]]}}, "values": {"formation_energy_eV_per_atom": -2.415, "energy_above_hull_meV_per_atom": 0, "cohesive_energy_eV_per_atom": 5.32, "band_gap_eV": 1.81, "gap_is_direct": false, "least_direct_gap_eV": 1.83, "density_g_per_cm3": 3.69, "volume_Å3_per_atom": 12.68, "magnetic_order": "antiferromagnetic", "kind_of_order_is_decided_in_this_method": true, "net_moment_μB_per_formula_unit": 0.0, "dimensions_of_bonding": 3, "is_polar": false, "nearest_neighbours_Å": {"P–O": 1.52, "Al–O": 1.79, "Cu–O": 1.91, "Rb–O": 2.97}, "neighbours": {"Rb": "12 O at 2.97 to 3.44 Å [1 more O at 3.75 Å]", "Cu": "6 O (4 at 1.91 to 1.99 and 2 at 2.49 to 2.54 Å) and 1 Cu at 2.89 Å", "Al": "5 O (2 at 1.79, 1 at 1.80 and 2 at 1.90 Å) [AlO₅ trigonal bipyramid]", "P1 and P2": "4 O at 1.52 to 1.57 Å", "O1": "1 P at 1.55 Å, 1 Al at 1.79 Å (P–O–Al 136°), 1 Cu at 2.49 Å and 1 Rb at 3.32 Å", "O2": "1 P at 1.57 Å, 2 Cu at 1.98 and 1.99 Å and 1 Rb at 3.01 Å", "O3": "1 P at 1.54 Å, 1 Al at 1.79 Å (P–O–Al 144°) and 2 Rb at 2.97 and 3.44 Å", "O4 and O5": "1 P at 1.52 to 1.53 Å, 1 Al at 1.90 Å (P–O–Al 143 to 145°) and 2 Rb at 3.06 to 3.34 Å", "O6": "1 P at 1.54 Å, 1 Al at 1.80 Å (P–O–Al 130°) and 1 Rb at 3.06 Å", "O7": "1 P at 1.54 Å, 1 Cu at 1.91 Å (P–O–Cu 125°) and 2 Rb at 3.02 and 3.36 Å", "O8": "1 P at 1.54 Å, 2 Cu at 1.96 and 2.54 Å and 1 Rb at 3.09 Å"}, "shortest_distances_of_other_pairs_Å": {"Cu–P": 2.76, "Rb–P": 3.54, "Rb–Cu": 3.68, "Rb–Al": 3.77, "Cu–Al": 3.89}, "lowest_mixture_of_other_formulas": [{"formula": "RbAlP2O7", "space_group": "P-1", "share_of_atoms": 0.846, "formation_energy_eV_per_atom": -2.712, "structure_is_by_analogy": true}, {"formula": "CuO", "space_group": "C2/c", "share_of_atoms": 0.154, "formation_energy_eV_per_atom": -0.771, "structure_is_from": "the Materials Project"}], "energy_above_that_mixture_meV_per_atom": -2}, "notes_on_the_results": {"notes": ["Through its 6 O, Cu shares edges with 2 Cu and 1 P, and corners with 1 Al and 4 P. Through its 5 O, Al shares corners with 1 Cu and 5 P. Through its 4 O, P1 shares corners with 3 Cu and 2 Al. Through its 4 O, P2 shares an edge with 1 Cu, and corners with 1 Cu and 3 Al. That count leaves out Rb.", "The formation energy is relative to bcc Rb, fcc Cu, fcc Al, black P (measured enthalpies usually start from red P or else from white P, which lies higher) and O₂ molecules.", "The relaxed crystal is itself among the listed phases, one from the Materials Project, and the Materials Project or the COD lists a sample in its space group.", "The band gap is indirect, from the zone-boundary point k = (0.5, 0.5, 0) to Γ. The least direct gap lies at the zone-boundary point k = (0, 0.5, 0.5). Here k is in the reciprocal axes of the conventional cell.", "Without a U, the gap in r²SCAN of a compound with moments on an open d shell can be several times too narrow."]}, "run_times": {"relaxation_and_ground_state": ["The learned potential PET-MAD, first guess at the structure, which DFT may not use (52 atoms): 17 s on 4 vCPUs (Intel Xeon).", "r²SCAN single point, 20 runs: from 5 s (52 atoms, 20 k-points, light settings) to 1.9 min (52 atoms, 64 k-points, spin-polarised) on 16 vCPUs, summing to 10 min.", "r²SCAN relaxation (52 atoms, 20 k-points, spin-polarised, 7 steps): 45 s on 16 vCPUs (AMD EPYC).", "r²SCAN single point with band energies, 2 runs (52 atoms, 64 k-points, spin-polarised): 2.7 min (bands at 70 k-points) and 3.1 min (bands at 92 k-points) on 16 vCPUs (AMD EPYC).", "Together these used 4.5 vCPU-hours."]}}